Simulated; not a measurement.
{"formula": "K2ZnP2O7", "space_group": "P4_2/mnm", "property": "band gap", "method": {"name": "HSE06, without phonons or spin–orbit coupling, but for the values that name the coupling", "program": "dft"}, "structure": {"cell": {"a": 7.861, "c": 11.32}, "sites": [["K", "4f", 0.1493, 0.1493, 0], ["K", "4g", 0.3154, 0.6846, 0], ["Zn", "4d", 0, 0.5, 0.25], ["P", "8j", 0.3629, 0.3629, 0.217], ["O", "4e", 0, 0, 0.3337], ["O", "8j", 0.3638, 0.3638, 0.349], ["O", "16k", 0.0789, 0.6963, 0.3413]], "relaxed_in": "r²SCAN", "starting_structure": "a measured one from the Crystallography Open Database"}, "values": {"band_gap_eV": 6.26, "gap_type": "direct", "valence_top_at": "Γ", "conduction_bottom_at": "Γ", "least_direct_gap_eV": 6.26, "band_gap_with_spin_orbit_eV": 6.26}, "ground_state": {"method": "r²SCAN", "program": "dft", "energy_above_hull_meV_per_atom": 0, "band_gap_eV": 4.99, "magnetic_order": "none"}, "notes_on_the_results": {"notes": ["Spin–orbit coupling doesn't change the gap in r²SCAN on this structure, and so is taken not to change HSE06's."], "on_the_method": {"known_error": "In our tests on 19 crystals other than halides to which it gave over 6 eV, HSE06 missed the measured gap, mostly an edge of absorption, by 0.65 eV on average, and was usually too narrow."}}, "run_times": {"this_property": ["HSE06 single point with band energies (48 atoms, 8 k-points, bands at 3 k-points): 41 s on 16 vCPUs (AMD EPYC).", "r²SCAN+SOC single point with band energies (48 atoms, 18 k-points, with a search for the band edges over many further k-points): 46 s on 16 vCPUs (AMD EPYC).", "Together these used 23 vCPU-minutes.", "Of these, the runs added for a study of the band edges with spin–orbit coupling (methods run: r²SCAN+SOC) used 12 vCPU-minutes.", "A calculation may also rest on runs that weren't added for it."]}}